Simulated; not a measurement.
{"formula": "YNiB4", "space_group": "Cmmm", "property": "Bader charges", "method": {"name": "r²SCAN, with Bader's analysis of the density", "program": "our DFT code", "known_error": "In our tests on over 100 crystals, our DFT code's and VASP's mean charges of an element differed by 0.01 e in the median, and by about 0.3 e at most, in perchlorates, where our DFT code's match a calculation with all the electrons."}, "notes": ["Sites are numbered by element in the order of the structure's list, and are given only where an element's atoms differ by 0.05 e or more.", "A Bader charge is not an oxidation state: in a salt it's usually smaller, and in an alloy it also counts how the atoms share the space.", "Our own script averages the atoms' charges, and gives any maximum of the density on a bond between two like atoms of a non-metal or metalloid to those atoms.", "Electrons between the atoms, as in an electride, count as an atom's unless the density has a maximum there."], "caution": "The crystal's structure or ground state is in some doubt; see the notes after the results.", "values": {"mean_charges_e": {"Y": 1.79, "Ni": 0.21, "B": -0.5}, "charges_of_unlike_sites_e": {"B1": -0.54, "B2": -0.49, "B3": -0.48}, "mean_basin_volumes_Å3": {"Y": 12.4, "Ni": 10.2, "B": 8.8}}, "structure": {"cell": {"a": 7.27, "b": 9.305, "c": 3.41}, "sites": [["Y", "4i", 0, 0.1996, 0], ["Ni", "4g", 0.3237, 0, 0], ["B", "4h", 0.128, 0, 0.5], ["B", "4j", 0, 0.4085, 0.5], ["B", "8q", 0.2228, 0.3454, 0.5]], "relaxed_in": "r²SCAN", "starting_structure": "a calculated one from the Alexandria database"}, "ground_state": {"method": "r²SCAN", "program": "our DFT code", "energy_above_hull_meV_per_atom": 66, "magnetic_order": "none"}, "notes_on_the_results": {"notes": ["The remaining notes are on the crystal's structure and ground state.", "The crystal lies 66 meV per atom above another structure of this formula, one from the Materials Project in space group I4/mmm."]}, "run_times": {"this_property": ["Our DFT code, r²SCAN single point with Bader charges (12 atoms, 784 k-points): 58 s on 4 vCPUs (Intel Xeon)."]}}